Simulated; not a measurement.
{"formula": "BaAgScS3", "space_group": "Pnma", "property": "band gap under pressure", "method": {"name": "r²SCAN, from cells of slightly less and more volume with the shape and atoms relaxed, at 0 K", "program": "dft", "known_error": "In our tests of r²SCAN on nine mostly stiff crystals without moments, the gap's dE/d ln V was on average 1.0 eV from the measured one and its dE/dP 7 meV per GPa, though a soft crystal's error per GPa can be many times that."}, "notes": ["The remaining notes are on the crystal's structure and ground state.", "r²SCAN puts Cu's and Ag's filled d levels too high, so such a compound's gap is typically 0.6 to 1.1 eV too narrow, and can close."], "caution": "Some of these results are doubtful; see the notes after them.", "values": {"gap_slope_with_pressure_meV_per_GPa": -17.4, "gap_slope_with_log_volume_eV": 0.98, "least_direct_gap_slope_with_log_volume_eV": 0.98, "hydrostatic_bulk_modulus_GPa": 56.5}, "structure": {"cell": {"a": 13.721, "b": 4.006, "c": 10.132}, "sites": [["Ag", "4c", 0.0047, 0.25, 0.0959], ["Ba", "4c", 0.2651, 0.25, 0.5464], ["Sc", "4c", 0.4837, 0.25, 0.838], ["S", "4c", 0.1073, 0.25, 0.8612], ["S", "4c", 0.136, 0.25, 0.2666], ["S", "4c", 0.4097, 0.25, 0.0684]], "relaxed_in": "r²SCAN", "starting_structure": "a calculated one from the Open Quantum Materials Database"}, "ground_state": {"method": "r²SCAN", "program": "dft", "energy_above_hull_meV_per_atom": 22, "band_gap_eV": 1.26, "magnetic_order": "none"}, "notes_on_the_results": {"notes": ["With 2% less and more volume (steps of 0.02 in ln V), and the shape and atoms relaxed, the pressure changes by +1.18 and −1.08 GPa, which is a bulk modulus of 56.5 GPa. Each 1% of volume changes a by 0.40%, b by 0.26% and c by 0.33%.", "The r²SCAN gap changes by −21 meV when squeezed and by +19 meV when stretched, so dE/d ln V is 0.98 eV and dE/dP is −17.4 meV per GPa.", "The gap stays direct, so the least direct gap has nearly the same slope.", "A slope of under 1 eV in the volume is within the method's error, so even its sign is unsure."]}, "run_times": {"this_property": ["r²SCAN relaxation in a fixed cell, 6 runs (24 atoms, 72 k-points): from 7 s (1 step) to 61 s (5 steps) on 16 vCPUs, summing to 3.5 min.", "r²SCAN single point with band energies, 3 runs (24 atoms, 20 k-points, bands at 24 k-points): 6 to 25 s each on 16 vCPUs, summing to 45 s.", "Together these used 69 vCPU-minutes."]}}